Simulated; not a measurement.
{"formula": "BaPd3Cu2", "space_group": "P6/mmm", "property": "surface energy and work function", "of": {"face": "(0 0 0 1)", "terminations": ["BaCu2, with 3 Pd at 2.02 Å beneath it as cut", "3 Pd, with BaCu2 at 2.02 Å beneath it as cut"]}, "method": {"name": "r²SCAN on a slab", "program": "dft", "known_error": "In our r²SCAN tests, work functions were 0.2 eV too low on average and up to 0.7 (37 faces of 16 crystals), and five elements' mean surface energies within 21% of measurement; compounds' are untested."}, "notes": ["The surface stress is rough: in our test on one face of a metal, it went from 0.8 to 1.9 N/m with the mesh and the thickness.", "The cut breaks 22.3 Ba–Pd (3.44 Å), 22.3 Pd–Cu (2.59 Å) and 3.7 Ba–Ba (4.05 Å) bonds per nm², for the two new faces together.", "The slab's two sides differ, so its energy and stress are their means, and any pair of numbers is in the order of the terminations.", "The slab is bare and stoichiometric. A learned potential (PET-OMat) chose its cut and starting positions, from which r²SCAN relaxed it, with its middle held. A reconstruction may have been missed, and no other thickness was tried."], "structure": {"cell": {"a": 5.571, "c": 4.048}, "sites": [["Ba", "1a", 0, 0, 0], ["Pd", "3g", 0.5, 0, 0.5], ["Cu", "2c", "1/3", "2/3", 0]], "relaxed_in": "r²SCAN", "starting_structure": "a calculated one from the Alexandria database", "slab": {"atoms": 24, "thickness_A": 16.2, "surface_cell": {"a": 5.57, "b": 5.57, "gamma": 120.0}}}, "values": {"mean_surface_energy_J_per_m2": 1.52, "work_function_eV": [3.39, 5.1], "mean_tensile_surface_stress_averaged_over_directions_N_per_m": 0.9, "outer_atoms_move_out_from_slab_middle_A": [{"Ba": -0.04, "Cu": -0.03}, {"Pd": -0.07}]}, "ground_state": {"method": "r²SCAN", "program": "dft", "energy_above_hull_meV_per_atom": 0, "magnetic_order": "none"}, "notes_on_the_results": {"notes": ["Another cut of this face gives 1.48 J/m²."]}, "run_times": {"this_property": ["The learned potential PET-OMat, first guess at the structure, which DFT may not use (6 atoms): 8 s on 4 vCPUs (AMD EPYC).", "The learned potential PET-OMat, screening and relaxations of candidate slabs, 3 runs (at most 112 atoms): from 35 s (1 face) to 2.8 min (12 faces) on 16 vCPUs (Intel Xeon), summing to 4.4 min.", "r²SCAN relaxation in a fixed cell, 7 runs (cell with vacuum): from 32 s (24 atoms, 49 k-points, 4 steps) to 10 min (60 atoms, 24 k-points, 5 steps) on 16 vCPUs (Intel Xeon), summing to 22 min.", "r²SCAN single point, 10 runs: from 38 s (12 atoms, 896 k-points) to 4.7 min (60 atoms, 48 k-points, cell with vacuum) on 16 vCPUs, summing to 18 min.", "r²SCAN single point, 3 runs (6 atoms): from 20 s (1,700 k-points) to 1.8 min (2,100 k-points) on 4 vCPUs (Intel Xeon), summing to 3.9 min.", "Together these used 12 vCPU-hours.", "These runs were for 7 cuts of its faces together."]}}